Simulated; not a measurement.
{"formula": "Zr4NbRh3", "space_group": "P4/mmm", "property": "relaxed structure and formation energy", "method": {"name": "r²SCAN", "program": "dft", "known_error": "On alloys and other crystals with few anions or none in our tests, it missed measured formation enthalpies by 0.05 eV per atom and volumes by 1.5% on average. Its competing phases and elements may have used any of our builds. Put on one zero, their energies agreed within 0.13 meV per atom in nine of ten, but about one magnetic run in fifty ended in another state."}, "notes": ["A learned potential took the relaxation's first steps, and DFT finished it. No distortion of lower symmetry was looked for, except any that an order of spins or orbitals brings, so the crystal may be unstable against one.", "The hull is built from a list of measured and predicted phases of these elements, in the same method. Most of those were relaxed by a learned potential and then loosely by DFT, which in a few left the potential's cell as it was.", "In our tests the cohesive energies of 22 transition metals missed by 0.4 eV per atom on average, and a compound carries its elements' errors in proportion.", "The states at the Fermi level are averaged over about 0.1 eV.", "A label such as Zr1 counts that element's sites, in the structure's order.", "The formation energy is relative to ω-Zr (lower in r²SCAN than its usual form), bcc Nb and fcc Rh.", "Our list of phases has no other structure of this formula, so none was compared."], "values": {"formation_energy_eV_per_atom": -0.609, "energy_above_hull_meV_per_atom": 50, "cohesive_energy_eV_per_atom": 6.3, "band_gap_eV": 0.0, "states_at_fermi_level_per_eV_per_atom": 0.75, "unenhanced_sommerfeld_coefficient_mJ_per_K2_per_mol_of_atoms": 1.77, "density_g_per_cm3": 8.71, "volume_Å3_per_atom": 18.27, "magnetic_order": "none", "dimensions_of_bonding": 3, "is_polar": false, "nearest_neighbours_Å": {"Zr–Rh": 2.8, "Zr–Nb": 2.93}, "neighbours": {"Zr1": "4 Rh at 2.92 Å, 4 Nb at 2.93 Å and 6 Zr (1 at 3.22, 4 at 3.34 and 1 at 3.47 Å)", "Zr2": "8 Rh (4 at 2.80 and 4 at 2.85 Å) and 6 Zr (1 at 3.21, 1 at 3.22 and 4 at 3.34 Å)", "Nb": "8 Zr at 2.93 Å and 4 Nb at 3.34 Å", "Rh1": "8 Zr at 2.85 Å and 6 Rh (2 at 3.11 and 4 at 3.34 Å)", "Rh2": "8 Zr (4 at 2.80 and 4 at 2.92 Å) and 5 Rh (1 at 3.11 and 4 at 3.34 Å)"}, "shortest_distances_of_other_pairs_Å": {"Nb–Rh": 3.45}, "lowest_mixture_of_other_formulas": [{"formula": "ZrRh", "space_group": "Pnma", "share_of_atoms": 0.531, "formation_energy_eV_per_atom": -0.871, "structure_is_from": "the Materials Project"}, {"formula": "Zr2Nb2Rh", "space_group": "I4/mmm", "share_of_atoms": 0.312, "formation_energy_eV_per_atom": -0.363, "structure_is_from": "Alexandria"}, {"formula": "Zr7Rh3", "space_group": "P6_3mc", "share_of_atoms": 0.156, "formation_energy_eV_per_atom": -0.532, "structure_is_from": "Alexandria"}], "energy_above_that_mixture_meV_per_atom": 50}, "structure": {"cell": {"a": 3.337, "c": 13.122}, "sites": [["Zr", "2g", 0, 0, 0.1323], ["Zr", "2g", 0, 0, 0.3777], ["Nb", "1c", 0.5, 0.5, 0], ["Rh", "1d", 0.5, 0.5, 0.5], ["Rh", "2h", 0.5, 0.5, 0.263]], "relaxed_in": "r²SCAN", "before_relaxation": {"source": "a calculated one from the Alexandria database", "space_group": "P4/mmm", "cell": {"a": 3.359, "c": 13.163}, "sites": [["Zr", "2g", 0, 0, 0.1316], ["Zr", "2g", 0, 0, 0.3773], ["Nb", "1c", 0.5, 0.5, 0], ["Rh", "1d", 0.5, 0.5, 0.5], ["Rh", "2h", 0.5, 0.5, 0.2618]]}}, "notes_on_the_results": {"notes": ["No lower state came from starting with parallel or opposed spins. The first, coarse run had moments, which died in the relaxation."]}, "run_times": {"relaxation_and_ground_state": ["The learned potential PET-MAD, first guess at the structure, which DFT may not use (8 atoms): 12 s on 4 vCPUs (AMD EPYC).", "r²SCAN single point, 9 runs: from 10 s (8 atoms, 256 k-points, light settings) to 30 s (16 atoms, 128 k-points, spin-polarised, light settings) on 4 vCPUs (AMD EPYC), summing to 2.9 min.", "r²SCAN single point (16 atoms, 128 k-points, spin-polarised, light settings): 15 s on 16 vCPUs (AMD EPYC).", "r²SCAN relaxation, 2 runs (8 atoms, 256 k-points, spin-polarised, 5 steps): 14 to 18 s each on 16 vCPUs (AMD EPYC).", "r²SCAN single point with band energies (8 atoms, 288 k-points, bands at 169 k-points): 21 s on 4 vCPUs (AMD EPYC).", "Together these used 26 vCPU-minutes."]}}